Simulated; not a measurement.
{"formula": "YbPdAl2", "space_group": "Cmcm", "property": "plasma frequency and Fermi velocity", "method": {"name": "r²SCAN", "program": "The DFT code and BoltzTraP2 26.3.1", "known_error": "In our tests on 28 metals, its plasma frequencies missed the measured ones by 13% in the median and were mostly too high, most of all in the magnets Fe and FeSn, at 1.7 and 2.6 times the measured."}, "notes": ["BoltzTraP2 interpolated the bands from 1576 irreducible k-points. The sums over the Fermi surface are at 300 K, without spin–orbit coupling. The plasma frequency is Drude's, unscreened. All electrons are taken to have one mean free path λ, which isn't calculated. Correlations that make electrons heavier are left out.", "The remaining notes are on the crystal's structure and ground state.", "r²SCAN binds trivalent Yb too weakly, by about 0.6 eV for each Yb atom beyond its usual error, and divalent YbCl₂ by 0.4, in our tests against measurement. It also puts Yb's filled 4f levels too high, which narrows the gap of a compound of divalent Yb or closes it."], "caution": "The crystal's structure or ground state is in some doubt; see the notes after the results.", "structure": {"cell": {"a": 4.249, "b": 10.005, "c": 7.141}, "sites": [["Yb", "4c", 0, 0.0651, 0.25], ["Pd", "4c", 0, 0.7846, 0.25], ["Al", "8f", 0, 0.3506, 0.0552]], "relaxed_in": "r²SCAN", "starting_structure": "a calculated one from the Materials Project"}, "values": {"plasma_frequency_eV": 4.02, "rms_fermi_velocity_1e5_m_per_s": 3.88, "resistivity_times_mean_free_path_1e-16_ohm_m2": 12.6, "lowest_plasma_frequency_eV": 3.79, "highest_plasma_frequency_eV": 4.2, "resistivity_times_mean_free_path_along_best_axis_1e-16_ohm_m2": 11.8, "resistivity_times_mean_free_path_along_worst_axis_1e-16_ohm_m2": 14.2}, "ground_state": {"method": "r²SCAN", "program": "dft", "energy_above_hull_meV_per_atom": 8, "magnetic_order": "none"}, "notes_on_the_results": {"notes": ["The plasma frequency is 4.20 eV along c, 4.07 along a and 3.79 along b, with a root mean square of 4.02. On their own k-mesh, these sums have 0.78 states per eV and atom at the Fermi level.", "The resistivity times λ is 11.8 × 10⁻¹⁶ Ω m² along c, 12.1 along a and 14.2 along b, with a harmonic mean of 12.6.", "The remaining notes are on the crystal's structure and ground state.", "Spin–orbit coupling takes the ground state's density of states at the Fermi level from 0.82 to 1.76 per eV per atom. So large a change may come from a sharp peak, and is then unreliable."]}, "run_times": {"this_property": ["r²SCAN single point with band energies (8 atoms, 288 k-points, bands at 102 k-points): 26 s on 4 vCPUs (AMD EPYC).", "r²SCAN single point with band energies, 7 runs (8 atoms, 288 k-points): from 10 s (bands at 228 k-points) to 23 s (bands at 788 k-points) on 16 vCPUs (AMD EPYC), summing to 2.0 min.", "BoltzTraP2, band interpolation and Boltzmann transport, 4 runs (8 atoms, 18 bands): from 7 s (102 irreducible k-points) to 28 s (1,576 irreducible k-points) on 4 vCPUs (AMD EPYC), summing to 64 s.", "Together these used 38 vCPU-minutes."]}}